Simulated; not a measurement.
{"formula": "Fe2RhPt", "space_group": "Pmmm", "property": "relaxed structure and formation energy", "method": {"name": "r²SCAN", "program": "dft", "known_error": "On magnetic metals in our tests, it missed measured formation enthalpies by 0.08 eV per atom and volumes by 2% on average. Its competing phases and elements may have used any of our builds. Put on one zero, their energies agreed within 0.13 meV per atom in nine of ten, but about one magnetic run in fifty ended in another state."}, "notes": ["A learned potential took the relaxation's first steps, and DFT finished it. No distortion of lower symmetry was looked for, except any that an order of spins or orbitals brings, so the crystal may be unstable against one.", "The values with spin–orbit coupling rest on a further run, with no atom moved and the spins started along c. All the others leave it out.", "The hull is built from a list of measured and predicted phases of these elements, in the same method. Most of those were relaxed by a learned potential and then loosely by DFT, which in a few left the potential's cell as it was.", "In our tests the cohesive energies of 22 transition metals missed by 0.4 eV per atom on average, and a compound carries its elements' errors in proportion.", "The states at the Fermi level are averaged over about 0.1 eV.", "The formation energy is relative to ferromagnetic bcc Fe, fcc Rh and fcc Pt.", "r²SCAN puts the magnetic metals Cr, Fe and Co too low in energy beside many of their compounds, so one that has been made can seem unstable, most of all where that element is among its competing phases. In our tests, the formation energies of CoSb, Co₂P, Zr₂Co, HfCo₂, FeGe, FeSi and Cr₃Si lay about 0.1 to 0.2 eV per atom above measured ones, but those of Pt's alloys with Cr or Fe (CrPt₃, FePt, FePt₃ and Fe₃Pt) lay about as far below.", "r²SCAN can give a metal moments that are too large, or that the real one lacks, and can choose the wrong order."], "values": {"formation_energy_eV_per_atom": -0.265, "energy_above_hull_meV_per_atom": 23, "cohesive_energy_eV_per_atom": 5.38, "band_gap_eV": 0.0, "states_at_fermi_level_per_eV_per_atom": 0.54, "unenhanced_sommerfeld_coefficient_mJ_per_K2_per_mol_of_atoms": 1.26, "density_g_per_cm3": 12.57, "volume_Å3_per_atom": 13.53, "magnetic_order": "antiferromagnetic", "kind_of_order_is_decided_in_this_method": true, "net_moment_μB_per_formula_unit": 0.0, "formation_energy_with_spin_orbit_eV_per_atom": -0.257, "band_gap_with_spin_orbit_eV": 0.0, "states_at_fermi_level_with_spin_orbit_per_eV_per_atom": 0.54, "dimensions_of_bonding": 3, "is_polar": false, "nearest_neighbours_Å": {"Fe–Rh": 2.61, "Fe–Pt": 2.65}, "neighbours": {"Fe": "4 Rh at 2.61 Å, 4 Pt at 2.65 Å and 4 Fe (1 at 2.71, 2 at 2.79 and 1 at 2.88 Å) [cuboctahedron]", "Rh": "8 Fe at 2.61 Å, 2 Rh at 2.79 Å and 2 Pt at 2.80 Å [cuboctahedron]", "Pt": "8 Fe at 2.65 Å, 2 Pt at 2.79 Å and 2 Rh at 2.80 Å [cuboctahedron]"}, "lowest_mixture_of_other_formulas": [{"formula": "FePt", "space_group": "P4/mmm", "share_of_atoms": 0.5, "formation_energy_eV_per_atom": -0.341, "structure_is_from": "the Materials Project"}, {"formula": "FeRh", "space_group": "Pm-3m", "share_of_atoms": 0.5, "formation_energy_eV_per_atom": -0.235, "structure_is_from": "the Materials Project"}], "energy_above_that_mixture_meV_per_atom": 23}, "structure": {"cell": {"a": 2.793, "b": 3.463, "c": 5.595}, "sites": [["Fe", "2q", 0, 0, 0.2426], ["Rh", "1f", 0.5, 0.5, 0], ["Pt", "1h", 0.5, 0.5, 0.5]], "relaxed_in": "r²SCAN", "before_relaxation": {"source": "a calculated one from the Alexandria database", "space_group": "Pmmm", "cell": {"a": 2.723, "b": 3.682, "c": 5.457}, "sites": [["Fe", "2q", 0, 0, 0.244], ["Rh", "1f", 0.5, 0.5, 0], ["Pt", "1h", 0.5, 0.5, 0.5]]}}, "notes_on_the_results": {"notes": ["Another structure of this formula, one from the Materials Project in space group P4/mmm, lies 8 meV per atom above the crystal."]}, "run_times": {"relaxation_and_ground_state": ["The learned potential PET-OMat, first guess at the structure, which DFT may not use (4 atoms): 10 s on 4 vCPUs (AMD EPYC).", "r²SCAN single point, 21 runs: from 11 s (4 atoms, 180 k-points, spin-polarised) to 39 s (8 atoms, 288 k-points, spin-polarised, light settings) on 4 vCPUs (Intel Xeon), summing to 8.6 min.", "r²SCAN single point (8 atoms, 810 k-points, spin-polarised): 17 s on 16 vCPUs (Intel Xeon).", "r²SCAN relaxation, 4 runs (spin-polarised): from 9 s (8 atoms, 392 k-points, 6 steps) to 49 s (4 atoms, 3,808 k-points, 7 steps) on 16 vCPUs, summing to 1.7 min.", "r²SCAN single point with band energies (8 atoms, 810 k-points, bands at 332 k-points, spin-polarised): 25 s on 16 vCPUs (Intel Xeon).", "r²SCAN single point with density of states (8 atoms, 216 k-points, 1,728-point k-mesh for the density of states, spin-polarised): 21 s on 16 vCPUs (Intel Xeon).", "r²SCAN+SOC single point with density of states (8 atoms, 216 k-points, 1,728-point k-mesh for the density of states): 2.1 min on 16 vCPUs (Intel Xeon).", "Together these used 1.9 vCPU-hours."]}}